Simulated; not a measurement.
{"reaction": "SeCl2 + H2O → SeCl(OH) + HCl", "what": "Exchange of Cl in selenium dichloride with H2O, in the gas", "ligands": {"OH": "hydroxo"}, "about": "Each species is calculated as one uncharged molecule in vacuum, in its lowest form found, whatever its form in a real solid, liquid or vapour. Molecules are chosen to fill series, and some have never been made.", "series": ["Exchange of Cl in MCl2 with H2O, in the gas", "Exchange of X in SeX2 with H2O, in the gas"], "method": {"program": "The DFT code, in Gaussian basis sets, with all electrons and scalar relativity (X2C).", "structures": "Shapes, conformers and spins were searched with the learned potential OrbMol-v2. The lowest few of each spin were then relaxed in PBE0-D3(BJ), which also gave the harmonic vibrations. That used x2c-TZVPPall on C and H, and the energies' basis on other atoms.", "energies": "Single points on those structures, each with a search for lower electronic states, in x2c-TZVPPall (quadruple zeta from K on) with added diffuse functions, and with no counterpoise correction. Open shells are unrestricted, and so is a singlet where that lowers it. Each species has the spin that is lowest in ωB97M-V, which is the main method. ωB97M(2) is a double hybrid.", "CCSD(T)": "On restricted Hartree–Fock orbitals, in x2c-TZVPPall, plus MP2's change on going to x2c-QZVPPall with added diffuse functions. Hf to Hg instead have cc-pwCVTZ-PP and cc-pwCVQZ-PP, with core potentials. The valence is correlated, with any shells just under it, and the rest is frozen. It isn't extrapolated to a complete basis.", "thermal_terms": "An ideal gas at 1 bar, of rigid rotors with PBE0-D3(BJ)'s unscaled harmonic vibrations. The entropy of modes under about 100 cm⁻¹ is damped by Grimme's formula. Only one conformer counts, so entropies and free energies of floppy molecules are rough. All the methods share these terms, and the spin–orbit shift.", "charges_and_bond_orders": "Intrinsic charges and spin populations come from the DFT code's own form of intrinsic atomic orbitals, and bond orders are Wiberg–Mayer indices in similar orbitals.", "spin_orbit_coupling": "Only degenerate radicals' first-order lowering is counted, from their PBE0 orbitals, or for a free atom from the DFT code's built-in PBE atom."}, "check_against_measurements": "This reaction counts as unchecked, as the check had too few cases like it. On 30 measured exchange enthalpies (nearly all the mean, per ligand, of replacing all of a centre's halides, methyls or hydrides with HF or water), ωB97M-V is off by a mean of 5 kJ/mol (11%), and passes the marks that were set beforehand.", "check_of_the_search": "Of 139 random reactions that were searched again, with 2.5 times the effort and other random starts, 0 of 263 species and 2 of 32 saddles came out over 4 kJ/mol lower. The largest fall in a barrier was 41 kJ/mol (13%). The reaction enthalpies moved by a mean of 0.1 kJ/mol (0.04%). That leaves out 1 whose repeat hadn't ended.", "products_less_reactants": {"enthalpy_at_298_K_kJ_per_mol": {"ωB97M-V": 34.1, "PBE0-D3(BJ)": 38.8, "r²SCAN-D4": 33.4, "ωB97M(2)": 30.8, "CCSD(T)": 34.8}, "agreement": "The 5 values agree on its sign. They span 8 kJ/mol, or 24% of ωB97M-V's.", "its_parts_kJ_per_mol": {"ωB97M-V electronic energy": 39.6, "spin–orbit shift": 0.0, "PBE0-D3(BJ) zero-point energy": -4.4, "heating to 298 K": -1.2}, "PBE0-D3(BJ)_entropy_at_298_K_J_per_mol_K": 1, "ωB97M-V_Gibbs_energy_at_1_bar_kJ_per_mol": {"298 K": 34, "500 K": 33, "700 K": 32}, "D3(BJ)_dispersion's_part_of_PBE0's_value_kJ_per_mol": 1.3}, "barrier": {"path": "One step, in the reactant's spin, in which one molecule of the co-reactant binds to the centre, and passes a hydrogen to the leaving ligand's donor atom. No other mechanism was searched, and one may be faster. Any complex of the two reactants isn't calculated here. Where a Lewis acid meets a base such as NH3 or H2O, the barrier from their complex can be higher by 100 kJ/mol or more.", "search": "It's the lowest found in 16 tries with the learned potential OrbMol-v2, refined in PBE0-D3(BJ). It was followed downhill to both sides in PBE0-D3(BJ) too.", "check_against_measurements": "This kind of step is unchecked, as the check had no such case. A check on 9 measured activation energies (of β-hydride elimination from alkyls of B, Al and Ga, and of the decay of SiH4, Si2H6 and GeH4) missed its marks, as only 5 gave a saddle in PBE0. With ωB97M-V added for such saddles, 9 of the same cases give one, and ωB97M-V is off by a mean of 10 kJ/mol (6.3%), and most on Si2H6, whose saddle lies under its products. Its changes between like molecules are 83% off, and too few are clear for a verdict.", "from_the_separate_reactants_to_the_saddle_without_tunnelling": {"enthalpy_at_298_K_kJ_per_mol": {"ωB97M-V": 84.4, "PBE0-D3(BJ)": 73.0, "r²SCAN-D4": 61.8, "ωB97M(2)": 86.2, "CCSD(T)": 92.2}, "agreement": "The 5 values agree on its sign. They span 30 kJ/mol, or 36% of ωB97M-V's.", "its_parts_kJ_per_mol": {"ωB97M-V electronic energy": 89.7, "spin–orbit shift": 0.0, "PBE0-D3(BJ) zero-point energy": 0.7, "heating to 298 K": -6.0}, "PBE0-D3(BJ)_entropy_at_298_K_J_per_mol_K": -148, "ωB97M-V_Gibbs_energy_at_1_bar_kJ_per_mol": {"298 K": 128, "500 K": 159, "700 K": 190}, "D3(BJ)_dispersion's_part_of_PBE0's_value_kJ_per_mol": -5.3}, "saddle_in_PBE0-D3(BJ)": {"imaginary_wavenumber_cm⁻¹": 263, "breaking": [{"bond": "O–H", "length_Å": 1.114, "order": 0.49}, {"bond": "Se–Cl", "length_Å": 2.652, "order": 0.29}], "forming": [{"bond": "Cl–H", "length_Å": 1.663, "order": 0.37}, {"bond": "Se–O", "length_Å": 1.923, "order": 0.68}], "moving_hydrogen's_intrinsic_charge_e": 0.34, "centre's_intrinsic_charge_e": 0.57, "atoms_Å": "Se 0.000 0.000 0.000; Cl -1.431 -1.667 -0.085; Cl 1.713 1.850 -0.822; O 0.180 -0.026 -1.915; H 0.914 0.810 -1.845; H 0.641 -0.841 -2.158"}}, "rates": {"method": "Transition-state theory for this one path, with no tunnelling or recrossing, for a free precursor molecule in 100 Pa of the co-reactant. It's capped where the step or its reverse would outrun the collisions of hard spheres 5 Å across. Where the two bind by over about 90 kJ/mol, most of the precursor can be held as their complex, and reacts more slowly than this. It's the forward rate alone, in the high-pressure limit, so a small molecule at a reactor's pressure can be far slower, and a surface far faster. The rates aren't checked against measurements, and an error of 10 kJ/mol changes one 8-fold at 300 °C. The methods share their entropies, whose error can be tenfold too, and isn't in the spread.", "200 °C": {"log10_of_the_rate_per_s": {"ωB97M-V": -7.1, "PBE0-D3(BJ)": -5.9, "r²SCAN-D4": -4.6, "ωB97M(2)": -7.3, "CCSD(T)": -8.0}, "spread_across_methods_in_powers_of_ten": 3.3, "in_ωB97M-V": {"set_by": "the saddle", "ΔH_kJ_per_mol": 84, "log10_of_the_prefactor_of_exp(−ΔH/RT)_per_s": 2.1}}, "300 °C": {"log10_of_the_rate_per_s": {"ωB97M-V": -5.4, "PBE0-D3(BJ)": -4.4, "r²SCAN-D4": -3.4, "ωB97M(2)": -5.6, "CCSD(T)": -6.2}, "spread_across_methods_in_powers_of_ten": 2.8, "in_ωB97M-V": {"set_by": "the saddle", "ΔH_kJ_per_mol": 84, "log10_of_the_prefactor_of_exp(−ΔH/RT)_per_s": 2.2}}, "400 °C": {"log10_of_the_rate_per_s": {"ωB97M-V": -4.3, "PBE0-D3(BJ)": -3.4, "r²SCAN-D4": -2.5, "ωB97M(2)": -4.4, "CCSD(T)": -4.9}, "spread_across_methods_in_powers_of_ten": 2.4, "in_ωB97M-V": {"set_by": "the saddle", "ΔH_kJ_per_mol": 85, "log10_of_the_prefactor_of_exp(−ΔH/RT)_per_s": 2.3}}}, "species": [{"species": "SeCl2", "name": "selenium dichloride", "formula": "Cl2Se", "spin": "singlet", "starts_relaxed": {"by the learned potential": 8, "by DFT, until clearly higher": 3}, "in_PBE0-D3(BJ)": {"bonds_to_the_centre": [{"ligand": "Cl", "count": 2, "distances_Å": {"Se–Cl": 2.145}, "bond_order": 0.96, "relaxed_force_constant_N_per_m": 258, "ligand's_intrinsic_charge_e": -0.19}], "angles_degrees": {"Cl–Se–Cl": [102]}, "centre's_charge_e": {"intrinsic": 0.38, "Bader": 0.64}, "dipole_moment_D": 1.07, "highest_filled_level_eV": -7.01, "orbital_gap_eV": 4.31, "zero_point_energy_kJ_per_mol": 6.0, "entropy_at_298_K_J_per_mol_K": 295, "strongest_harmonic_infrared_bands_[cm⁻¹,km/mol]": [[161, 1], [414, 53], [436, 9]], "atoms_Å": "Se 0.000 0.000 0.000; Cl -0.022 -1.979 0.828; Cl 2.096 0.456 0.025"}}, {"species": "H2O", "name": "water", "formula": "H2O", "smiles": "O", "spin": "singlet"}, {"species": "SeCl(OH)", "name": "chloro(hydroxo)selenium", "formula": "HClOSe", "spin": "singlet", "starts_relaxed": {"by the learned potential": 24, "by DFT, until clearly higher": 3}, "in_PBE0-D3(BJ)": {"bonds_to_the_centre": [{"ligand": "Cl", "count": 1, "distances_Å": {"Se–Cl": 2.161}, "bond_order": 0.92, "relaxed_force_constant_N_per_m": 244, "ligand's_intrinsic_charge_e": -0.23}, {"ligand": "OH", "count": 1, "distances_Å": {"Se–O": 1.773}, "bond_order": 0.93, "relaxed_force_constant_N_per_m": 382, "ligand's_intrinsic_charge_e": -0.3}], "angles_degrees": {"Cl–Se–O": [101]}, "centre's_charge_e": {"intrinsic": 0.54, "Bader": 0.82}, "dipole_moment_D": 1.77, "highest_filled_level_eV": -6.83, "orbital_gap_eV": 4.79, "zero_point_energy_kJ_per_mol": 40.4, "entropy_at_298_K_J_per_mol_K": 298, "strongest_harmonic_infrared_bands_[cm⁻¹,km/mol]": [[412, 22], [470, 114], [698, 72], [1126, 54], [3839, 103]], "atoms_Å": "Se 0.000 0.000 0.000; Cl -1.417 -0.066 -1.631; O 1.144 -1.267 -0.478; H 0.794 -2.111 -0.174"}}, {"species": "HCl", "name": "hydrogen chloride", "formula": "HCl", "smiles": "Cl", "spin": "singlet"}], "run_times": ["search over shapes, conformers and spins, with the learned potential OrbMol-v2, 4 runs (2 to 4 atoms): 9 to 18 s each on 4 vCPUs (AMD EPYC).", "PBE0-D3(BJ) relaxations and vibrations, in the DFT code, 4 runs (2 to 4 atoms): 4 to 102 s each on 4 vCPUs (AMD EPYC).", "single points in four functionals, with PBE0's charges and bond orders, in the DFT code, 5 runs (2 to 6 atoms): 8 to 81 s each on 4 vCPUs (AMD EPYC).", "CCSD(T) in a triple-zeta basis, and MP2 in a quadruple-zeta one, in the DFT code, 3 runs (2 to 3 atoms): 3 to 11 s each on 4 vCPUs (AMD EPYC).", "CCSD(T) in a triple-zeta basis, and MP2 in a quadruple-zeta one, in the DFT code, 2 runs (4 to 6 atoms): 13 to 35 s each on 8 vCPUs (AMD EPYC).", "search for the saddle point, with the learned potential OrbMol-v2 (6 atoms): 87 s on 4 vCPUs (AMD EPYC).", "PBE0-D3(BJ) saddle search and vibrations, in the DFT code (6 atoms): 252 s on 4 vCPUs (AMD EPYC)."]}